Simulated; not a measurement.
{"formula": "Sc2RhPt", "space_group": "P4/mmm", "property": "Bader charges", "method": {"name": "r²SCAN, with Bader's analysis of the density", "program": "our DFT code", "known_error": "In our tests on over 100 crystals, our DFT code's and VASP's mean charges of an element differed by 0.01 e in the median, and by about 0.3 e at most, in perchlorates, where our DFT code's match a calculation with all the electrons."}, "notes": ["A Bader charge is not an oxidation state: in a salt it's usually smaller, and in an alloy it also counts how the atoms share the space.", "Our own script averages the atoms' charges, and gives any maximum of the density on a bond between two like atoms of a non-metal or metalloid to those atoms.", "Electrons between the atoms, as in an electride, count as an atom's unless the density has a maximum there.", "The values leave out spin–orbit coupling."], "caution": "The crystal's structure or ground state is in some doubt; see the notes after the results.", "structure": {"cell": {"a": 4.616, "c": 3.219}, "sites": [["Sc", "2e", 0, 0.5, 0.5], ["Rh", "1a", 0, 0, 0], ["Pt", "1c", 0.5, 0.5, 0]], "relaxed_in": "r²SCAN", "starting_structure": "a calculated one from the Alexandria database"}, "values": {"mean_charges_e": {"Sc": 1.63, "Rh": -1.47, "Pt": -1.79}, "mean_basin_volumes_Å3": {"Sc": 10.1, "Rh": 23.1, "Pt": 25.3}}, "ground_state": {"method": "r²SCAN", "program": "our DFT code", "energy_above_hull_meV_per_atom": 20, "magnetic_order": "none"}, "notes_on_the_results": {"notes": ["The remaining notes are on the crystal's structure and ground state.", "Another structure of this formula, one from Alexandria in space group P4/mmm too but with its atoms arranged differently, lies 5 meV per atom below the crystal."]}, "run_times": {"this_property": ["Our DFT code, r²SCAN single point with Bader charges (4 atoms, 3,146 k-points): 31 s on 4 vCPUs (Intel Xeon)."]}}